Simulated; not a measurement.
{"series": "Responses to fields and strains: Hf0.5Zr0.5O2 with 2 X on cation sites, in a cell of 32 formula units, as a (111) film at +1% strain", "what_changes": "the element X", "about": "These values are gathered from the members' own records, and the series may have further members that aren't given here. A pair of members is compared in the methods that have both. The methods disagree on it if two put it in opposite orders, each by more than any stated margin, and it's otherwise too close to tell if one is within that margin. Signs are counted likewise. A percentage is null where the mean size is within the margin. Agreement between methods doesn't show that they're right.", "quantities": [{"quantity": "the polar phase's static permittivity normal to the film", "methods_and_checks": ["DFT, for one domain at 0 K, from structures that the learned potential PET-MAD proposed. Each functional has its own relaxations. Against measurements, the static permittivity of stress-free cells in r²SCAN+rVV10 had errors of −31 to +145% (8 values) in HfO2 and its alloys and −11 to +27% (6 values) in ZrO2 and its alloys."], "agreement": {"margin": 0.2, "all methods": {"on_each_pair's_order": {"agree": 1, "disagree": 1, "too_close_to_tell": 1}}, "r²SCAN against r²SCAN+rVV10": {"on_each_pair's_order": {"agree": 2, "disagree": 0, "too_close_to_tell": 1}, "mean_difference": 1.17, "mean_absolute_difference_as_percent_of_the_mean_size": 4.6}, "PBEsol against r²SCAN+rVV10": {"on_each_pair's_order": {"agree": 2, "disagree": 0, "too_close_to_tell": 1}, "mean_difference": 1.27, "mean_absolute_difference_as_percent_of_the_mean_size": 5.0}, "LDA against r²SCAN+rVV10": {"on_each_pair's_order": {"agree": 1, "disagree": 0, "too_close_to_tell": 2}, "mean_difference": -0.567, "mean_absolute_difference_as_percent_of_the_mean_size": 2.3}}}, {"quantity": "the polar phase's e33, in C/m²", "methods_and_checks": ["DFT, for one domain at 0 K, from structures that the learned potential PET-MAD proposed. Each functional has its own relaxations. Signs are for an axis along the polarisation, as counted from the fluorite structure. This quantity wasn't checked against measurements in HfO2 or ZrO2."], "agreement": {"margin": 0.015, "all methods": {"on_each_pair's_order": {"agree": 2, "disagree": 1}}, "r²SCAN against r²SCAN+rVV10": {"on_each_pair's_order": {"agree": 2, "disagree": 1}, "mean_difference": 0.0667, "mean_absolute_difference_as_percent_of_the_mean_size": 8.6}, "PBEsol against r²SCAN+rVV10": {"on_each_pair's_order": {"agree": 3, "disagree": 0}, "mean_difference": 0.107, "mean_absolute_difference_as_percent_of_the_mean_size": 6.0}, "LDA against r²SCAN+rVV10": {"on_each_pair's_order": {"agree": 3, "disagree": 0}, "mean_difference": 0.0767, "mean_absolute_difference_as_percent_of_the_mean_size": 5.8}}}, {"quantity": "the polar phase's d33 with its plane clamped, in pm/V", "methods_and_checks": ["DFT, for one domain at 0 K, from structures that the learned potential PET-MAD proposed. Each functional has its own relaxations. Signs are for an axis along the polarisation, as counted from the fluorite structure. This quantity wasn't checked against measurements in HfO2 or ZrO2."], "agreement": {"margin": 0.05, "all methods": {"on_each_pair's_order": {"agree": 1, "disagree": 0, "too_close_to_tell": 2}}, "r²SCAN against r²SCAN+rVV10": {"on_each_pair's_order": {"agree": 2, "disagree": 0, "too_close_to_tell": 1}, "mean_difference": -0.593, "mean_absolute_difference_as_percent_of_the_mean_size": 25.5}, "PBEsol against r²SCAN+rVV10": {"on_each_pair's_order": {"agree": 3, "disagree": 0}, "mean_difference": 0.287, "mean_absolute_difference_as_percent_of_the_mean_size": 12.3}, "LDA against r²SCAN+rVV10": {"on_each_pair's_order": {"agree": 2, "disagree": 0, "too_close_to_tell": 1}, "mean_difference": 0.967, "mean_absolute_difference_as_percent_of_the_mean_size": 41.5}}}, {"quantity": "the tetragonal phase's static permittivity normal to the film, with its fourfold axis at about 55° to the film's normal", "methods_and_checks": ["DFT, for one domain at 0 K, from structures that the learned potential PET-MAD proposed. Each functional has its own relaxations. Against measurements, the static permittivity of stress-free cells in r²SCAN+rVV10 had errors of −31 to +145% (8 values) in HfO2 and its alloys and −11 to +27% (6 values) in ZrO2 and its alloys."], "agreement": {"margin": 0.4, "all methods": {"on_each_pair's_order": {"agree": 3, "disagree": 2, "too_close_to_tell": 1}}, "r²SCAN against r²SCAN+rVV10": {"on_each_pair's_order": {"agree": 3, "disagree": 2, "too_close_to_tell": 1}, "mean_difference": 2.38, "mean_absolute_difference_as_percent_of_the_mean_size": 12.8}, "PBEsol against r²SCAN+rVV10": {"on_each_pair's_order": {"agree": 6, "disagree": 0}, "mean_difference": 1.6, "mean_absolute_difference_as_percent_of_the_mean_size": 3.8}, "LDA against r²SCAN+rVV10": {"on_each_pair's_order": {"agree": 5, "disagree": 1}, "mean_difference": -7.3, "mean_absolute_difference_as_percent_of_the_mean_size": 17.4}}}, {"quantity": "the monoclinic phase's static permittivity normal to the film, with its long axis (when stress-free) at about 55° to the film's normal, its twofold axis at about 55° to the film's normal and the normal within its acute angle"}, {"quantity": "the monoclinic phase's static permittivity normal to the film, with its long axis (when stress-free) at about 55° to the film's normal, its twofold axis at about 55° to the film's normal and the normal within its obtuse angle"}]}